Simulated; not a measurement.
{"fragment": "HCO", "formula": "CHO", "face": "RhAl(110)", "about": "Part of a network of reactions for the thermal atomic layer deposition of RhAl on itself. The slab was cut from the crystal at rev-vdW-DF2's lattice (a = 2.990 Å), and is 6.4 Å thick, with its lowest 50% of atoms held and Al and Rh outermost. In rev-vdW-DF2 it had the lowest surface energy of 8 endings of 5 low-index faces that aren't polar, each in its smallest cell, at chemical potentials midway between those of the film's equilibria with its two neighbouring solids. In rev-vdW-DF2's tests of this slab with Cl, CO and an adatom, a finer k-mesh than the energies' moved an energy of adsorption by up to 0.04 eV (2.3%), a wider cell (where the site was the same) by 0.009 eV (0.5%), and more held layers by 0.06 eV (3.7%), where the percentages are of those energies' mean size.", "method": "Plane-wave PAW DFT. rev-vdW-DF2 made the structures and vibrations, from starts that learned potentials proposed, and r²SCAN+rVV10, optB88-vdW and RPBE are single points on those structures. optB88-vdW is close kin to rev-vdW-DF2, so their agreement shows little, and RPBE has no dispersion, so it binds large fragments too weakly. A star marks what is adsorbed. Each fragment is alone in its cell on a clean face, where a film that grows is crowded and rough. Energies are electronic, with no zero-point energy unless they say so. The slab is Al32Rh32, with its lowest 32 atoms held, in a cell of 1.01 nm² by 22.5 Å, with a dipole correction. Its k-mesh is 2×2 shifted for structures and 3×3 for energies, which are extrapolated from a Gaussian smearing of 0.2 eV. Each energy had a search for lower electronic states. rev-vdW-DF2's also tested for a magnet, and the other methods have spin only where it found one. Free molecules and solids were relaxed in rev-vdW-DF2 too, in cells and meshes of their own, and each method has one cutoff for them and the slab. Atoms count as bonded within 1.22 times the sum of their covalent radii plus 0.1 Å, and hollows of different stacking aren't told apart. Wavenumbers are with the slab held still, so by the reduced mass the stretch of a bond to one of its atoms is too low, by up to about half where that atom is much the lighter.", "search": "The learned potential PET-MAD relaxed 40 starts, which were made by docking it at random sites. It then tried 16 changes to the lowest. Another learned potential relaxed 96 more starts. DFT relaxed 3 of the proposed structures.", "known_errors": ["Against 9 binding energies of H, O and small molecules on Ru, Rh and Ir, derived from measurements, the mean absolute error was 0.33 eV (29% of the mean size) in rev-vdW-DF2, 0.49 (43%) in r²SCAN+rVV10, 0.33 (29%) in optB88-vdW and 0.29 (25%) in RPBE. In rev-vdW-DF2, all of them were too strong. RPBE's error is mostly that of NH₃ and two alkanes, which it binds too weakly or not at all. In rev-vdW-DF2, 7 differences between them of over 0.2 eV (0.61 on average) were 25% off, and 100% had the right sign. So rev-vdW-DF2 missed our pass mark (0.2 eV and 25%, with differences under 50% off and 85% right in sign). Trends between faces are barely tested. No measured case had a halogen, a precursor or a large ligand, or was on Mo or a compound.", "A random 75 early fragments were searched again, about three times as hard and from another seed. In rev-vdW-DF2 that found a state over 0.1 eV lower (3% of a mean formation energy) in 6 of them, by at most 0.8 eV. The larger ones among them had had about 50 to 65 starts on PET-MAD, where later ones have 112."], "first_starts_that_became_something_else_on_PET-MAD": {"CO* + H*": 4}, "formation_energy_eV": {"reaction": "CH4(g) + H2O(g) → HCO* + 2.5 H2(g)", "rev-vdW-DF2": 1.37, "r²SCAN+rVV10": 1.52, "optB88-vdW": 1.3, "RPBE": 1.94, "range": "0.64 eV, 42% of their mean size (0.22 eV without RPBE)", "signs": "agree"}, "in_rev-vdW-DF2": {"bonded": "C to 1 Al and 1 Rh; O to 1 Al", "bonds_to_the_slab_Å": {"C1–Rh(s)": [1.97], "C1–Al(s)": [2.5], "O3–Al(s)": [1.93]}, "own_bonds_Å": {"C1–H2": 1.11, "C1–O3": 1.28}, "bader_charge_e": -0.6, "bader_charges_e": {"C1": 0.6, "H2": 0.06, "O3": -1.26}, "work_function_eV": {"clean": 5.05, "with_it": 4.91}, "d_band_centre_of_the_bonded_atoms_when_clean_eV": -1.61, "largest_move_of_a_slab_atom_Å": 0.2, "poses_and_their_eV_above_it_on_the_structures_mesh": [["C to 1 Al and 1 Rh; O to 1 Al", 0.0], ["C to 1 Rh; O to 1 Rh", 0.36]], "structure_Å": "C1 0.00 0.00 1.77; H2 -0.25 0.58 2.68; O3 0.44 -1.18 2.00; Al(s) 0.69 -1.80 0.18; Rh(s) -0.30 0.72 -0.05"}, "run_times": ["a search for a fragment's poses with the learned potential PET-MAD (67 atoms): 86 s on 16 vCPUs (AMD EPYC).", "relaxations with a learned potential, and not DFT (67 atoms): 9 s on one shared H100.", "rev-vdW-DF2 relaxation of a slab, 4 runs (64 to 67 atoms): 21 to 101 s each on 16 vCPUs (AMD EPYC).", "rev-vdW-DF2 single point on a slab, with a search for lower electronic states, 3 runs (64 to 67 atoms): 12 to 139 s each on 16 vCPUs (AMD EPYC).", "r²SCAN+rVV10 single point on a slab, with a search for lower electronic states, 2 runs (64 to 67 atoms): 55 to 74 s each on 16 vCPUs (AMD EPYC).", "optB88-vdW single point on a slab, with a search for lower electronic states, 2 runs (64 to 67 atoms): 19 to 30 s each on 16 vCPUs (AMD EPYC).", "RPBE single point on a slab, with a search for lower electronic states, 2 runs (64 to 67 atoms): 16 to 20 s each on 16 vCPUs (AMD EPYC).", "rev-vdW-DF2 force constants of an adsorbate by finite differences in the DFT code (67 atoms): 201 s on 16 vCPUs (AMD EPYC)."]}